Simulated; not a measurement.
{"formula": "RbCeVO5", "space_group": "C2/c", "property": "refractive index and optical absorption", "method": {"name": "r²SCAN by independent particles, moved to HSE06's gap, without excitons, local fields, phonons or spin–orbit coupling", "program": "dft", "known_error": "In our tests on 54 crystals with direct gaps over 1.2 eV, it missed the refractive index measured below the gap by 3% on average, while Abbe numbers were about a quarter too high, and absorption near the edge was often only half the measured."}, "notes": ["r²SCAN misplaces the f levels of Ce, so the transitions from or to them are unreliable.", "The onsets share the error of HSE06's gap. In our three tests on gaps that end in an empty f level, HSE06 without spin–orbit coupling lay 0 to 1.1 eV above the measured optical gap.", "Coordinates of k are in the reciprocal axes of the conventional cell.", "The remaining notes are on the crystal's structure and ground state.", "In our tests on thirteen oxides of pentavalent V, the gap in r²SCAN was from 13% narrower than the measured one to 30% wider, and more often wider."], "caution": "Some of these results are doubtful; see the notes after them.", "values": {"refractive_index_at_long_wavelengths": 1.94, "electronic_permittivity": 3.76, "refractive_index_at_589_nm": 2.0, "refractive_index_at_589_nm_by_polarisation": {"nearly perpendicular to the bc plane": 1.91, "along b": 1.98, "at 8° from c": 2.09}, "birefringence_at_long_wavelengths": 0.157, "birefringence_at_589_nm": 0.172, "abbe_number": 22, "onset_of_direct_absorption_at_1_per_μm_eV": 4.21, "onset_above_band_gap_eV": 0.33, "onset_of_direct_absorption_at_10_per_μm_eV": 4.4, "direct_absorption_at_589_nm_per_μm": 0, "efficiency_of_an_ideal_solar_cell_0.5_μm_thick_by_direct_absorption_percent": 0.0}, "structure": {"cell": {"a": 7.532, "b": 10.091, "c": 7.979, "beta": 114.03}, "sites": [["Rb", "4e", 0, 0.3359, 0.25], ["Ce", "4a", 0, 0, 0], ["V", "4e", 0, 0.6884, 0.25], ["O", "4e", 0, 0.0635, 0.25], ["O", "8f", 0.0848, 0.2128, 0.6218], ["O", "8f", 0.1811, 0.413, 0.8912]], "relaxed_in": "r²SCAN", "starting_structure": "a calculated one from the Alexandria database"}, "ground_state": {"method": "r²SCAN", "program": "dft", "energy_above_hull_meV_per_atom": 55, "magnetic_order": "none"}, "notes_on_the_results": {"notes": ["Every transition is moved up by 1.61 eV, which makes the least direct gap 3.89 eV, as in HSE06. That is also its band gap.", "The transition across r²SCAN's least direct gap, at the zone-boundary point k = (0, 1, 0), is forbidden or nearly so: its Kane energy 2|p|²/m is under 0.01 eV. No transition at that point up to 3.0 eV higher has a mean Kane energy of 1 eV.", "Direct absorption that is under 1 per μm, but can still matter in a thick piece, begins at the least direct gap of 3.89 eV.", "Some polarisation reaches 1 per μm at 4.17 eV, and at 4.29 eV all of them do, a spread of 0.11 eV. The first polarisation lies along b and the last along c, 90° apart.", "Up to 11 eV, the mean ε₂, smoothed by 0.1 eV, has 5 peaks, of which the lowest in energy and the most prominent are 3.0 at 4.8 eV, 5.9 at 6.2 eV, 3.6 at 7.8 eV and 3.6 at 8.9 eV.", "Spin–orbit coupling, which is left out, narrows the least direct gap by 0.08 eV, and may move the onsets by as much."]}, "run_times": {"this_property": ["HSE06 single point with band energies (16 atoms, 45 k-points, bands at 6 k-points): 3.6 min on 16 vCPUs (Intel Xeon).", "r²SCAN single point with independent-particle optics (16 atoms, 63 k-points, 154 bands, k·p interpolation between the k-points): 2.4 min on 4 vCPUs (Intel Xeon).", "r²SCAN single point with independent-particle optics (16 atoms, 63 k-points, 1 k-point for the optics, 59 empty bands): 47 s on 4 vCPUs (Intel Xeon).", "Together these used 71 vCPU-minutes."]}}